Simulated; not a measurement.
{"formula": "Sr6Y2Ga4O15", "space_group": "C2", "property": "Seebeck coefficient against doping and temperature", "of": {"carriers": "holes"}, "method": {"name": "Boltzmann equation at a constant relaxation time, on HSE06's bands with spin–orbit coupling, as our own script fitted them to its levels and r²SCAN's", "program": "The DFT code and BoltzTraP2 26.3.1", "known_error": "In our only tests with gaps over 1 eV in r²SCAN, on three oxides and TiCoSb, whose gaps reach 2.2 eV, it fell short of all 14 measured coefficients, typically by a third. Our checks add no k-points between the lines that a note describes, so a value can occasionally be off by several times what they show, above all where many bands cross near an edge, as in a supercell."}, "notes": ["Each mass is that of one parabolic band with as many holes and the same conductivity or Seebeck coefficient.", "The values without an axis are for grains of all orientations side by side. In so low a symmetry the axes are the conductivity's principal ones, which are found anew at each doping and temperature.", "While one sign of carrier conducts, the coefficient depends on how the relaxation time changes with energy, and not on its length. The second set of values has scattering in proportion to the density of states, which in doped crystals missed measurements by more, nearly always falling short, and sometimes had the wrong sign.", "Doping only moves the Fermi level in the static crystal's bands, which is crude at 10²¹ per cm³. Phonon drag and polarons are left out, and whether the crystal can be so doped or so heated isn't calculated.", "The remaining notes are on the crystal's structure and ground state.", "The gap in r²SCAN is typically 20 to 30% too narrow, by our tests."], "caution": "Some of these results are doubtful; see the notes after them.", "values": {"net_doping_per_cm3": [1e+18, 1e+19, 1e+20, 1e+21], "seebeck_coefficient_microvolt_per_K": {"300 K": [746, 548, 352, 171], "600 K": [830, 632, 434, 239], "900 K": [871, 672, 474, 277]}, "seebeck_coefficient_with_scattering_by_density_of_states_microvolt_per_K": {"300 K": [647, 449, 254, 89], "600 K": [767, 568, 371, 184], "900 K": [825, 626, 429, 235]}, "seebeck_coefficient_by_axis_microvolt_per_K": {"best conducting": {"300 K": [726, 528, 332, 147], "600 K": [804, 605, 407, 211], "900 K": [841, 643, 444, 246]}, "second": {"300 K": [758, 560, 364, null], "600 K": [865, 666, 468, 271], "900 K": [901, 702, 504, 306]}, "third": {"300 K": [790, 592, 395, null], "600 K": [841, 643, 445, 249], "900 K": [null, null, null, null]}}, "conductivity_over_relaxation_time_1e18_per_ohm_m_s": {"300 K": [0.0026, 0.026, 0.25, 2.1], "600 K": [0.0016, 0.016, 0.16, 1.5], "900 K": [0.0012, 0.012, 0.12, 1.2]}, "conductivity_over_relaxation_time_by_axis_1e18_per_ohm_m_s": {"best conducting": {"300 K": [0.0044, 0.044, 0.43, 3.3], "600 K": [0.0022, 0.022, 0.22, 2.0], "900 K": [0.0015, 0.015, 0.15, 1.4]}, "second": {"300 K": [0.0018, 0.018, 0.18, 1.5], "600 K": [0.0014, 0.014, 0.14, 1.3], "900 K": [0.0012, 0.012, 0.12, 1.2]}, "third": {"300 K": [0.0016, 0.016, 0.16, 1.5], "600 K": [0.0012, 0.012, 0.12, 1.2], "900 K": [null, null, null, null]}}, "fermi_level_below_the_valence_band_top_eV": {"300 K": [-0.16, -0.1, -0.04, 0.02], "600 K": [-0.39, -0.28, -0.16, -0.03], "900 K": [-0.64, -0.46, -0.28, -0.1]}, "conductivity_mass_in_electron_masses": {"300 K": [11, 11, 11, 13], "600 K": [18, 18, 18, 19], "900 K": [23, 23, 23, 24]}, "seebeck_mass_in_electron_masses": {"300 K": [7.1, 7.1, 7.2, 7.4], "600 K": [6.8, 6.8, 6.8, 6.7], "900 K": [6.2, 6.2, 6.2, 6.1]}, "highest_power_factor_over_relaxation_time_1e10_W_per_m_K2_s": {"300 K": 6.1, "600 K": 8.5, "900 K": 9.0}, "doping_at_that_power_factor_per_cm3": {"300 K": 1e+21, "600 K": 1e+21, "900 K": 1e+21}, "seebeck_coefficient_at_that_power_factor_microvolt_per_K": {"300 K": 174, "600 K": 239, "900 K": 277}, "gap_of_these_bands_eV": 5.23}, "structure": {"cell": {"a": 17.705, "b": 5.808, "c": 7.825, "beta": 90.61}, "sites": [["Sr", "2a", 0, 0, 0], ["Sr", "2b", 0, 0.9406, 0.5], ["Sr", "4c", 0.1581, 0.5839, 0.97], ["Sr", "4c", 0.1764, 0.562, 0.503], ["Y", "4c", 0.1569, 0.0553, 0.2458], ["Ga", "4c", 0.0124, 0.51, 0.2348], ["Ga", "4c", 0.1898, 0.0695, 0.7585], ["O", "2a", 0, 0.5402, 0], ["O", "4c", 0.0404, 0.2116, 0.2696], ["O", "4c", 0.0738, 0.6372, 0.6862], ["O", "4c", 0.0919, 0.718, 0.2659], ["O", "4c", 0.1356, 0.0378, 0.9558], ["O", "4c", 0.1631, 0.0563, 0.5302], ["O", "4c", 0.2331, 0.3515, 0.2222], ["O", "4c", 0.2378, 0.3517, 0.7705]], "relaxed_in": "r²SCAN", "starting_structure": "a guess, made by putting other elements into another crystal's structure, and relaxing or resizing it with learned potentials"}, "ground_state": {"method": "r²SCAN", "program": "dft", "energy_above_hull_meV_per_atom": 0, "magnetic_order": "none"}, "notes_on_the_results": {"notes": ["The holes are so heavy that they may hop rather than move in bands, which the calculation assumes.", "The bands are r²SCAN's, corrected by a fit to HSE06's own levels at 36 k-points. Near the edges the fit misses a point that is left out of it by about 2 meV, on average.", "The bands have a gap of 5.23 eV, against a gap of 4.24 eV in r²SCAN with spin–orbit coupling.", "Within 0.3 eV of their top, the valence bands have maxima at Γ (one valley), at the zone-boundary point k = (0, 0, 0.5) (one valley, in one spin–orbit branch, 0.04 eV lower), at Γ (one valley, 0.04 eV lower), at Γ (one valley, 0.08 eV lower) and further off at other points. Here k is in the reciprocal axes of the conventional cell. Valleys with a barrier of under 15 meV between them count as one. Where the coupling parts the spins, a valley that is named for a point may lie beside it. Where two bands cross, the interpolation can make the crossing look like a valley.", "The sums count the calculated bands' states within 1.2 eV of the band edges, with BoltzTraP2's limit on the Fermi function's argument (fd._FD_XMAX) set to 60. For the second set, our script finds the mean squared velocity at each energy in bins of 0.005 meV, on up to eight randomly shifted k-meshes.", "BoltzTraP2 interpolated the bands from 380 k-points that symmetry leaves distinct, and misses further points near the edges by about 1 meV. The crystal's lattice planes lie up to 8.9 Å apart, so each k-point near a band edge was put on a line of 16 across the zone, at right angles to those planes. As a check, the sums were repeated with lines of half as many, and with a Fourier series that is smoother from one line to the next, each time with other random shifts. That changes the given tables of Seebeck coefficients and conductivities by 5% or less, with a coefficient's size taken as at least 86 μV/K and at most 500. Any that it changes by over 5%, or doesn't give, is null, as is an axis's coefficient wherever its conductivity is. So is any mass or power factor that rests on one, or itself changes by over 10%, or whose best doping isn't settled.", "The highest power factor is sought among the dopings of 10¹⁷ to 10²¹ per cm³ that give the coefficient the carriers' own sign, and leave the Fermi level within 0.5 eV of the gap. At 600 and 900 K it is still rising at one of those limits."]}, "run_times": {"this_property": ["r²SCAN+SOC single point with band energies, 4 runs (27 atoms, 24 k-points): from 47 s (bands at 6 k-points) to 3.6 min (bands at 59 k-points) on 16 vCPUs (Intel Xeon), summing to 8.4 min.", "Gaussian-process model of a hybrid's correction to the bands, 3 runs: 1 to 2 s each on 4 vCPUs, summing to 5 s.", "HSE06+SOC single point with band energies, 5 runs (27 atoms, 15 k-points, bands at 6 k-points, light settings): 2.9 to 4.0 min each on 32 vCPUs (Intel Xeon), summing to 18 min.", "r²SCAN+SOC single point with band energies, 4 runs (27 atoms, 24 k-points, bands at 70 k-points): 2.5 to 6.7 min each on 16 vCPUs (Intel Xeon), summing to 18 min.", "BoltzTraP2, band interpolation and Boltzmann transport, 3 runs (27 atoms, 50 bands): from 45 s to 61 s (both of those: 380 irreducible k-points) on 4 vCPUs (AMD EPYC), summing to 2.6 min.", "BoltzTraP2, band interpolation and search for valleys (27 atoms, 50 bands, 106 irreducible k-points): 6 s on 4 vCPUs (AMD EPYC).", "Together these used 16 vCPU-hours."]}}